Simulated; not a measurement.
{"formula": "K2Sc2NpS6", "space_group": "C2/m", "property": "Bader charges", "method": {"name": "r²SCAN+rVV10, with Bader's analysis of the density", "program": "our DFT code", "known_error": "In our tests on over 100 crystals, our DFT code's and VASP's mean charges of an element differed by 0.01 e in the median, and by about 0.3 e at most, in perchlorates, where our DFT code's match a calculation with all the electrons."}, "notes": ["A Bader charge is not an oxidation state: in a salt it's usually smaller, and in an alloy it also counts how the atoms share the space.", "Our own script averages the atoms' charges, and gives any maximum of the density on a bond between two like atoms of a non-metal or metalloid to those atoms.", "The values leave out spin–orbit coupling.", "The remaining notes are on the crystal's structure and ground state.", "A partly filled 5f shell has several states in r²SCAN, and a calculation can end in one that is up to 0.1 eV per atom above the lowest, with another gap and another ranking of the magnetic orders.", "The ground state's moments on neptunium are the spins alone, without the orbital moments that spin–orbit coupling brings. The real moments on neptunium, and their order, may be quite different, or they may vanish.", "r²SCAN puts the filled 5f levels of neptunium too high and the empty ones too low, so the real gap may be much wider than r²SCAN's.", "With spin–orbit coupling a gap in r²SCAN+rVV10 is usually too narrow, so it needn't be nearer the real one than the gap without.", "r²SCAN+rVV10 can choose the wrong magnetic order, or give one to a crystal that really has none."], "values": {"mean_charges_e": {"K": 0.82, "Sc": 1.88, "Np": 2.04, "S": -1.24}, "mean_basin_volumes_Å3": {"K": 21.5, "Sc": 10.2, "Np": 18.8, "S": 32.1}}, "structure": {"cell": {"a": 6.621, "b": 11.535, "c": 7.713, "beta": 106.64}, "sites": [["K", "4g", 0, 0.1661, 0], ["Sc", "4h", 0, 0.3333, 0.5], ["Np", "2c", 0, 0, 0.5], ["S", "4i", 0.2787, 0, 0.3065], ["S", "8j", 0.2346, 0.1716, 0.6928]], "relaxed_in": "r²SCAN+rVV10", "starting_structure": "a calculated one from the Alexandria database"}, "ground_state": {"method": "r²SCAN+rVV10", "program": "our DFT code", "energy_above_hull_meV_per_atom": 3, "magnetic_order": "antiferromagnetic"}, "notes_on_the_results": {"notes": ["The basins leave out 3% of the cell, where the density is under 0.001 electrons per bohr³."]}, "run_times": {"this_property": ["Our DFT code, r²SCAN+rVV10 single point with Bader charges (22 atoms, 90 k-points, spin-polarised): 5.5 min on 16 vCPUs (Intel Xeon)."]}}